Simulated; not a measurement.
{"formula": "NbFe2Pt", "space_group": "P4/mmm", "property": "magnetocrystalline anisotropy and orbital moments", "method": {"name": "r²SCAN with spin–orbit coupling, in the projected form, by second variation, summed by tetrahedra, without the spins' canting", "program": "dft", "known_error": "On 20 ferromagnetic metals in our tests, given their measured structures and orders, it had the measured easy direction for 16 and the anisotropy constant within a factor of two for 10, but another order can reverse its sign. r²SCAN has no unique form for spins that can tilt. On 60 random magnets with small cells, in the DFT code but with smearing, older PAW data and coarser k-meshes, the spin–orbit part in its multicollinear form, which we trust less, differed from the projected form's by a median of 21%, and had the other sign for 6."}, "notes": ["The anisotropy field is 2K/M, the magnetic hardness is √(K/μ₀M²), and the bound on the energy product is for a coercivity as large as that field.", "The anisotropy is for 0 K, and includes the dipolar energy. We haven't tested the orbital moments against measurements.", "The remaining notes are on the crystal's structure and ground state.", "r²SCAN puts the magnetic metals Cr, Fe and Co too low in energy beside many of their compounds, so one that has been made can seem unstable, most of all where that element is among its competing phases.", "r²SCAN can give a metal moments that are too large, or that the real one lacks, and can choose the wrong order."], "caution": "Some of these results are doubtful; see the notes after them.", "values": {"anisotropy_constant_MJ_per_m3": 0.56, "anisotropy_energy_meV_per_magnetic_atom": 0.097, "easy_axis": "c", "direction_is_clear_of_the_k_point_error": true, "anisotropy_field_T": 2.3, "magnetic_hardness_parameter": 1.37, "bound_on_the_energy_product_kJ_per_m3": 75, "spin_magnetisation_T": 0.61, "orbital_moments_μB": {"spins along c": {"Nb": -0.033, "Fe": 0.05, "Pt": -0.003}, "spins along a": {"Nb": -0.018, "Fe": 0.053, "Pt": -0.001}}}, "structure": {"cell": {"a": 3.853, "c": 3.734}, "sites": [["Nb", "1a", 0, 0, 0], ["Fe", "2e", 0, 0.5, 0.5], ["Pt", "1c", 0.5, 0.5, 0]], "relaxed_in": "r²SCAN", "starting_structure": "a calculated one from the Alexandria database"}, "ground_state": {"method": "r²SCAN", "program": "dft", "energy_above_hull_meV_per_atom": 159, "magnetic_order": "ferrimagnetic"}, "notes_on_the_results": {"notes": ["Spin–orbit coupling is added to the collinear state by second variation. In r²SCAN the spin moments within atomic spheres are Nb −0.86, Fe 2.22, Pt −0.07 μB. The magnetic atoms are taken to be those of Fe.", "The easy axis is c. Spins at right angles to it, along a, cost 0.097 meV per magnetic atom more, so K = 0.56 MJ/m³, to within about 0.21 from the k-points and how they are summed.", "In meV per magnetic atom, the energy along a less that along c is made of +0.110 from spin–orbit coupling in second variation with smearing, +0.027 from removing the smearing and −0.040 from the dipolar fields between the atoms (without a sample's shape). Half the change in each element's spin–orbit energy is Nb +0.373, Fe −0.008, Pt −0.246. That splits what two elements cause together equally between them, and would add up to the first part if second order were exact.", "Orbital moments are means over a site's atoms, projected on orthogonalised (Löwdin) atomic orbitals, in second variation, and positive where parallel to the atom's spin.", "The elements' parts nearly cancel, so second variation may be far off a self-consistent result.", "The dipolar part is summed over the spin density of the run without spin–orbit coupling. It leaves out each atom's field on itself, taking an atom to be all the points that lie nearest to it.", "In its projected form, r²SCAN sees the spin density only along the direction that is being tested, so a tilt of the spins away from that direction has no exchange field. Symmetry lets the spins cant when they lie along some of these directions. The projected form leaves out the energy of that canting, which can exceed the whole anisotropy, and reverse its sign.", "The finest k-mesh has 18,522 points. The directions' energies are summed on it by tetrahedra, which have no smearing but converge more slowly with the k-mesh. The density, the spin and orbital moments and the elements' shares have a Gaussian smearing of 0.1 eV. The PAW data and the cutoff, of 627 eV, are the defaults of the DFT code."]}, "run_times": {"this_property": ["r²SCAN single point (4 atoms, 686 k-points, spin-polarised): 9 s on 4 vCPUs (Intel Xeon).", "NumPy and SciPy, dipolar sum over the spin density: 1 s on 4 vCPUs (Intel Xeon).", "r²SCAN single point with force-theorem magnetic anisotropy, continued from the converged state, 2 runs (4 atoms, 686 k-points, spin-polarised): 80 s (5,488-point k-mesh for the non-self-consistent bands) and 2.7 min (18,522-point k-mesh for the non-self-consistent bands) on 4 vCPUs (Intel Xeon).", "Together these used 17 vCPU-minutes."]}}